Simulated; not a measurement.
{"formula": "Zr2Ni", "space_group": "I4/mcm", "property": "relaxed structure and ground state", "method": {"name": "HSEsol", "program": "dft", "in_general": "The crystal is relaxed with density functional theory in a plane-wave PAW code, using HSEsol, a hybrid of PBEsol with a quarter of exact exchange at short range, with spin. DFT starts from a learned potential's guess (PET-MAD or PET-OMat) where that lies near the starting structure, and from the starting structure too where the guess goes far. A few collinear magnetic orders are tried wherever a moment survives, and the relaxation keeps the starting symmetry unless such an order lowers it. All this is at 0 K, for perfectly ordered crystals, without zero-point energy, spin–orbit coupling, a Hubbard U or long-range dispersion forces. Here r²SCAN relaxes each crystal first and searches its magnetic orders. HSEsol then relaxes it again on a coarser k-mesh, and its energy is corrected to the usual mesh by the change that r²SCAN shows between the two. In HSE06, where we tested it, that leaves an error of about 2 meV per atom in an insulator, and up to 20 in a metal. Where both functionals give a crystal no moments and a gap of over 0.15 eV, and r²SCAN shows that the coarser mesh displaces its structure, that is corrected in the same way.", "caveats": ["Elemental Ni's magnetic order and energy are in doubt, since its d orbitals have several states. In our tests in HSE06, a ferromagnet of lower symmetry lay 0.05 eV per atom below the cubic one that was compared.", "HSEsol keeps HSE06's screening length, which HSE06's authors chose partly by its agreement with 13 solids' measured band gaps."]}, "notes": ["HSEsol began from r²SCAN's result, and ran on a coarser k-mesh. Its energy is corrected to the usual mesh by the change that r²SCAN shows between the two, which in a metal leaves it uncertain by 5 to 20 meV per atom.", "Elemental Ni's magnetic order and energy are in doubt, since its d orbitals have several states. In our tests in HSE06, a ferromagnet of lower symmetry lay 0.05 eV per atom below the cubic one that was compared."], "structure": {"cell": {"a": 6.372, "c": 5.247}, "sites": [["Zr", "8h", 0.1647, 0.6647, 0], ["Ni", "4a", 0, 0, 0.25]], "relaxed_in": "HSEsol", "starting_structure": "a measured one from the Crystallography Open Database", "before_relaxation": {"space_group": "I4/mcm", "cell": {"a": 6.487, "c": 5.266}, "sites": [["Zr", "8h", 0.1641, 0.6641, 0], ["Ni", "4a", 0, 0, 0.25]]}}, "values": {"volume_Å3_per_atom": 17.75, "density_g_per_cm3": 7.52, "formation_energy_eV_per_atom": -0.29, "band_gap_eV": 0.0, "magnetic_order": "none"}, "measured": ["Measured at an unlisted temperature: a = 6.487 Å and c = 5.266 Å (Zeitschrift für Physikalische Chemie (Frankfurt Am Main) 163, 219, 1989; COD 1539772). The relaxed volume is 3.9% smaller. In the measured cell, the relaxed fractional coordinates put every atom within 0.01 Å of its measured place."], "notes_on_the_results": {"notes": ["Relaxed Zr₂Ni: space group I4/mcm, 6 atoms in the primitive cell, 17.75 Å³ per atom, 7.52 g/cm³", "Neighbours: Zr has 4 Ni at 2.72 Å and 11 Zr at 2.97 to 3.37 Å. Ni has 2 Ni at 2.62 Å and 8 Zr at 2.72 Å.", "Formation energy: −0.290 eV per atom, from ω-Zr (space group P6/mmm; HSEsol puts this form 12 meV per atom lower than hcp Zr) and ferromagnetic fcc Ni (space group Fm-3m).", "Magnetism: no moments. No lower state with moments came from a search in r²SCAN, or from a start with high spins in HSEsol.", "r²SCAN had relaxed the crystal to 18.31 Å³ per atom.", "Band gap (HSEsol): none, so it is a metal."]}, "run_times": {"this_calculation": ["r²SCAN single point, 23 runs: from 6 s (6 atoms, 320 k-points, light settings) to 3.2 min (6 atoms, 7×7×7 k-mesh, spin-polarised, light settings) on 4 vCPUs, summing to 27 min.", "r²SCAN relaxation (6 atoms, 7×7×7 k-mesh, 6 steps): 63 s on 4 vCPUs (Intel Xeon).", "HSEsol single point, 3 runs (6 atoms, 5×5×5 k-mesh): from 31 s to 4.4 min (spin-polarised) on 16 vCPUs (AMD EPYC), summing to 6.6 min.", "HSEsol relaxation, 2 runs (6 atoms, 5×5×5 k-mesh, 6 steps): 3.8 min and 11 min (spin-polarised) on 16 vCPUs (AMD EPYC).", "Together these used 7.7 vCPU-hours."]}}